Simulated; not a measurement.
{"fragment": "cyclo[CH(SiCl3)CHCHCHCH]", "formula": "SiC5H5Cl3", "face": "ZrSi₂(021)", "about": "Part of a network of reactions for the thermal atomic layer deposition of ZrSi2 on itself. The slab was cut from the crystal at rev-vdW-DF2's lattice (a = 3.698, b = 14.789, c = 3.674 Å), and is 8.9 Å thick, with its lowest 56% of atoms held and Si outermost. In rev-vdW-DF2 it had the lowest surface energy, by only 2.8%, of 36 endings of 9 low-index faces that aren't polar, each in its smallest cell, at chemical potentials midway between those of the film's equilibria with its two neighbouring solids. In rev-vdW-DF2's tests of this slab with Cl, CO and an adatom, a finer k-mesh than the energies' moved an energy of adsorption by up to 0.02 eV (1.3%), a wider cell (where the site was the same) by 0.03 eV (2.3%), and more held layers by 0.10 eV (7.1%), where the percentages are of those energies' mean size. By rev-vdW-DF2's static energies this ending would take up more Si even at the film's Si-poor limit, so a lone fragment here binds to a face that would probably be partly covered.", "method": "Plane-wave PAW DFT. rev-vdW-DF2 made the structures and vibrations, from starts that learned potentials proposed, and r²SCAN+rVV10, optB88-vdW and RPBE are single points on those structures. optB88-vdW is close kin to rev-vdW-DF2, so their agreement shows little, and RPBE has no dispersion, so it binds large fragments too weakly. A star marks what is adsorbed. Each fragment is alone in its cell on a clean face, where a film that grows is crowded and rough. Energies are electronic, with no zero-point energy unless they say so. The slab is Zr18Si36, with its lowest 30 atoms held, in a cell of 0.92 nm² by 27.5 Å, with a dipole correction. Its k-mesh is 2×2 shifted for structures and 3×3 for energies, which are extrapolated from a Gaussian smearing of 0.2 eV. Each energy had a search for lower electronic states. rev-vdW-DF2's also tested for a magnet, and the other methods have spin only where it found one. Free molecules and solids were relaxed in rev-vdW-DF2 too, in cells and meshes of their own, and each method has one cutoff for them and the slab. Atoms count as bonded within 1.22 times the sum of their covalent radii plus 0.1 Å, and hollows of different stacking aren't told apart. Wavenumbers are with the slab held still, so by the reduced mass the stretch of a bond to one of its atoms is too low, by up to about half where that atom is much the lighter.", "search": "The learned potential PET-MAD relaxed 112 starts, which were made by bringing the free molecule down onto the face, so a form that lies behind a barrier isn't among them. It then tried 96 changes to the lowest. Another learned potential relaxed 144 more starts. DFT relaxed 2 of the proposed structures.", "known_errors": ["Against 9 binding energies of H, O and small molecules on Ru, Rh and Ir, derived from measurements, the mean absolute error was 0.33 eV (29% of the mean size) in rev-vdW-DF2, 0.49 (43%) in r²SCAN+rVV10, 0.33 (29%) in optB88-vdW and 0.29 (25%) in RPBE. In rev-vdW-DF2, all of them were too strong. RPBE's error is mostly that of NH₃ and two alkanes, which it binds too weakly or not at all. In rev-vdW-DF2, 7 differences between them of over 0.2 eV (0.61 on average) were 25% off, and 100% had the right sign. So rev-vdW-DF2 missed our pass mark (0.2 eV and 25%, with differences under 50% off and 85% right in sign). Trends between faces are barely tested. No measured case had a halogen, a precursor or a large ligand, or was on Mo or a compound.", "A random 75 early fragments were searched again, about three times as hard and from another seed. In rev-vdW-DF2 that found a state over 0.1 eV lower (3% of a mean formation energy) in 6 of them, by at most 0.8 eV. The larger ones among them had had about 50 to 65 starts on PET-MAD, where later ones have 112."], "adsorption_energy_eV": {"reaction": "cyclo[CH(SiCl3)CHCHCHCH](g) → cyclo[CH(SiCl3)CHCHCHCH]*", "rev-vdW-DF2": -1.49, "r²SCAN+rVV10": -1.68, "optB88-vdW": -1.53, "RPBE": 0.01, "range": "1.69 eV, 144% of their mean size (0.19 eV without RPBE)", "signs": "too near zero to tell"}, "formation_energy_eV": {"reaction": "3 HCl(g) + SiH4(g) + 5 CH4(g) → cyclo[CH(SiCl3)CHCHCHCH]* + 11 H2(g)", "rev-vdW-DF2": 1.95, "r²SCAN+rVV10": 2.4, "optB88-vdW": 1.79, "RPBE": 4.52, "range": "2.73 eV, 102% of their mean size (0.61 eV without RPBE)", "signs": "agree"}, "desorption": {"about": "Whole, by detailed balance with an ideal gas, assuming that every collision sticks with no barrier, on 15 sites a nm². It may react sooner. The adsorbate's atoms vibrate harmonically on a rigid slab, with imaginary modes and those under 50 cm⁻¹ raised to that, which understates the entropy of what is loosely bound.", "°C": [200, 300, 400], "rev-vdW-DF2_zero_point_change_on_adsorbing_eV": 0.02, "free_energy_of_adsorption_at_10_Pa_eV": {"rev-vdW-DF2": [0.01, 0.31, 0.62], "r²SCAN+rVV10": [-0.18, 0.12, 0.43], "optB88-vdW": [-0.03, 0.28, 0.58]}, "log10_rate_constant_per_s": {"rev-vdW-DF2": [3.8, 6.5, 8.3], "r²SCAN+rVV10": [1.8, 4.8, 6.9], "optB88-vdW": [3.5, 6.2, 8.0], "range": [2.0, 1.7, 1.4]}, "unbound_at_this_structure_or_too_weakly_bound_for_a_rate_in": ["RPBE"]}, "in_rev-vdW-DF2": {"bonded": "C to 1 Si (×2)", "bonds_to_the_slab_Å": {"C7–Si(s)": [1.99], "C13–Si(s)": [1.99]}, "own_bonds_Å": {"Cl1–Si2": 2.05, "Si2–Cl3": 2.06, "Si2–Cl4": 2.06, "Si2–C5": 1.87, "C5–C7": 1.56, "C7–C9": 1.5, "C9–C11": 1.36, "C5–C13": 1.56, "C11–C13": 1.5}, "bader_charge_e": -1.19, "bader_charges_e": {"Cl1": -0.73, "Si2": 2.79, "Cl3": -0.74, "Cl4": -0.74, "C5": -0.69, "C7": -0.54, "C9": -0.08, "C11": -0.08, "C13": -0.54}, "work_function_eV": {"clean": 4.95, "with_it": 4.61}, "largest_move_of_a_slab_atom_Å": 0.12, "wavenumbers_cm-1": "25 29 30 77 91 92 120 154 170 194 214 267 271 387 426 546 558 558 624 714 745 760 762 879 894 896 957 994 1034 1079 1081 1129 1164 1215 1235 1302 1519 2813 2950 2951 3105 3123", "structure_Å": "Cl1 0.00 0.00 4.85; Si2 -1.08 0.72 3.26; Cl3 -3.00 -0.01 3.39; Cl4 -1.13 2.77 3.38; C5 -0.36 0.23 1.60; H6 -1.07 0.71 0.89; C7 -0.30 -1.31 1.41; H8 -1.03 -1.87 2.02; C9 1.13 -1.60 1.78; H10 1.48 -2.59 2.06; C11 1.89 -0.47 1.77; H12 2.94 -0.43 2.06; C13 1.09 0.75 1.41; H14 1.34 1.63 2.02; Si(s) -0.49 -1.89 -0.49; Si(s) 1.55 1.15 -0.48"}, "run_times": ["a search for a fragment's poses with the learned potential PET-MAD (68 atoms): 541 s on 16 vCPUs (AMD EPYC).", "relaxations with a learned potential, and not DFT (68 atoms): 21 s on one shared H100.", "rev-vdW-DF2 relaxation of a slab, 3 runs (54 to 68 atoms): 18 to 179 s each on 16 vCPUs (AMD EPYC, Intel Xeon).", "rev-vdW-DF2 single point on a slab, with a search for lower electronic states, 3 runs (54 to 68 atoms): 10 to 330 s each on 16 vCPUs (AMD EPYC, Intel Xeon).", "r²SCAN+rVV10 single point on a slab, with a search for lower electronic states, 2 runs (54 to 68 atoms): 168 to 227 s each on 16 vCPUs (Intel Xeon).", "optB88-vdW single point on a slab, with a search for lower electronic states, 2 runs (54 to 68 atoms): 69 to 75 s each on 16 vCPUs (Intel Xeon).", "RPBE single point on a slab, with a search for lower electronic states, 2 runs (54 to 68 atoms): 23 to 42 s each on 16 vCPUs (Intel Xeon).", "rev-vdW-DF2 force constants of an adsorbate by finite differences in the DFT code, 3 runs (68 atoms): 315 to 619 s each on 16 vCPUs (AMD EPYC, Intel Xeon)."]}